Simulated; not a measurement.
{"material": "amorphous Al₃₄Sn₃₂In₂₀Ga₁₄ oxide", "nominal_atomic_percent": {"Al": 12.78, "Ga": 5.26, "In": 7.52, "O": 62.41, "Sn": 12.03}, "how_its_cells_were_made": "The learned potential PET-MAD-S 1.6 cooled 6 melts of about 100 atoms (starting temperature 3400 to 4000 K) at 75 to 88 K/ps, with its pressure corrected to DFT's, to 45% of their starting temperature, and then to 300 K in a few ps. VASP, in r²SCAN+rVV10 without spin, then relaxed each glass's atoms and volume at 0 K. Springs kept the hot anions from pairing. So fast a quench leaves more disorder than a real glass has, and the composition may really crystallise or unmix.", "cell": "Number 6 of 6. One cell's values scatter about the glass's.", "atoms_in_the_cell": {"Al": 13, "Ga": 6, "In": 7, "O": 63, "Sn": 12}, "structure": {"method": "A learned potential's quench, last relaxed in r²SCAN+rVV10 by our DFT code.", "cubic_cell_side_angstrom": 10.68, "positions_angstrom": {"Al": [[1.77, 7.58, 8.47], [9.66, 2.45, 7.32], [1.45, 3.04, 2.02], [6.68, 8.61, 9.75], [7.01, 1.88, 6.96], [5.13, 9.31, 4.65], [4.99, 9.98, 7.51], [6.08, 7.27, 6.58], [4.01, 1.09, 1.54], [10.23, 1.02, 0.24], [5.66, 4.98, 5.43], [10.26, 5.52, 9.31], [8.82, 6.91, 1.11]], "Ga": [[3.54, 5.18, 8.06], [9.75, 2.76, 3.85], [7.36, 5.93, 8.72], [2.26, 0.25, 4.94], [5.97, 6.16, 0.72], [6.87, 1.5, 3.16]], "In": [[3.77, 8.84, 10.43], [8.33, 3.93, 1.04], [0.11, 8.34, 5.69], [4.81, 3.7, 2.37], [2.6, 5.78, 0.49], [9.63, 9.02, 9.32], [3.01, 6.87, 5.18]], "O": [[6.71, 1.99, 5.01], [2.07, 4.18, 7.44], [7.38, 4.82, 4.6], [1.41, 10.06, 6.28], [3.77, 0.55, 7.63], [6.43, 0.06, 6.88], [4.9, 8.61, 6.35], [0.22, 7.28, 9.24], [7.56, 7.88, 5.73], [2.73, 2.01, 5.37], [1.65, 5.18, 4.75], [4.29, 5.81, 6.51], [0.76, 1.93, 7.25], [2.44, 7.77, 1.01], [3.43, 10.15, 1.38], [10.17, 3.61, 8.67], [3.87, 8.35, 3.81], [10.36, 7.05, 1.92], [8.71, 1.05, 6.77], [5.21, 2.77, 6.93], [8.71, 2.0, 0.14], [9.07, 5.87, 7.96], [4.13, 0.02, 5.0], [1.53, 10.51, 3.36], [9.96, 10.25, 1.19], [3.86, 3.93, 9.37], [6.64, 5.03, 10.11], [0.03, 0.23, 9.36], [1.65, 7.31, 6.75], [7.42, 5.91, 1.93], [7.75, 10.06, 9.65], [8.07, 3.35, 7.2], [6.74, 3.02, 1.97], [6.54, 7.56, 8.3], [9.62, 4.24, 2.8], [9.49, 9.02, 7.22], [8.77, 1.35, 3.35], [6.68, 5.53, 6.9], [5.65, 6.66, 4.67], [1.21, 4.99, 9.91], [8.22, 7.71, 10.32], [3.17, 6.67, 9.15], [6.77, 9.94, 4.25], [9.29, 5.43, 0.08], [4.44, 5.46, 1.43], [9.58, 6.36, 4.83], [0.61, 2.39, 0.6], [9.52, 9.62, 4.54], [5.23, 9.63, 9.2], [1.33, 7.62, 3.95], [7.07, 0.18, 1.75], [8.08, 8.14, 2.47], [5.02, 1.41, 0.11], [4.63, 3.94, 4.44], [1.62, 4.81, 2.06], [0.89, 2.6, 3.67], [2.5, 1.61, 9.44], [2.26, 9.2, 8.95], [4.94, 1.51, 3.03], [6.54, 1.87, 8.81], [10.05, 3.47, 5.66], [5.6, 7.89, 0.33], [3.1, 2.59, 1.68]], "Sn": [[4.52, 2.12, 8.84], [8.62, 4.99, 6.19], [1.45, 3.44, 5.67], [8.72, 10.01, 2.72], [1.35, 3.17, 9.2], [7.02, 0.98, 10.55], [1.69, 0.25, 8.09], [0.31, 5.82, 3.27], [8.1, 9.91, 6.0], [2.32, 8.89, 2.62], [7.57, 6.81, 3.9], [4.72, 1.97, 5.12]]}}, "density": {"method": "The volume that VASP's r²SCAN+rVV10 gave after the learned potential's quench.", "known_error": "It was 4% from the measured density (root mean square) in 45 oxide glasses and dense films.", "g_per_cm3": 5.46}, "thermal_conductivity": {"method": "Calculated by the harmonic theory of Allen and Feldman, in r²SCAN+rVV10 without spin, by our plane-wave PAW DFT code. That relaxed the cell's atoms again at its volume, to 0.003 eV/Å, and found its force constants by perturbation theory, at 500 eV and Γ. They were interpolated to 4×4×4 wavevectors, with the long-ranged forces of the Born charges. A mode's diffusivity sums its couplings to the others by the heat flux, and we gave that sum's delta function a Gaussian's standard deviation of 1.2 meV, which is four spacings of the lower half of the modes. The modes have Bose–Einstein statistics, and the structure is frozen at every temperature. Anharmonicity, the long free paths of sound waves, any electrons' heat and a film's interfaces are left out.", "known_error": "It usually reads low, and it failed its check on films. For about 55 bulk oxide glasses at room temperature, it gave a median 0.8 of the measured value, and 0.65 to 1.1 for eight in ten. About a quarter of those were measured as diffusivities, which we multiplied by our own heat capacities. For 19 oxide and nitride films the median was 0.8 too, but that range was 0.5 to 1.6, and it predicted the changes between one laboratory's films no better than assuming none. In–Zn and In–Ga–Zn oxides read 0.45 to 0.75, and no oxide of Hf or Zr could be checked. Other temperatures are nearly unchecked, and the cold values can be much lower still, as Si₃N₄'s was at 100 K.", "at_300_k_w_per_m_k": 0.799, "along_x_y_and_z_at_300_k_w_per_m_k": [0.822, 0.803, 0.772], "by_temperature_w_per_m_k": {"100 K": 0.402, "150 K": 0.552, "200 K": 0.661, "250 K": 0.741, "300 K": 0.799, "400 K": 0.873, "500 K": 0.914, "600 K": 0.94}}, "dielectric_response": {"method": "Perturbation theory in r²SCAN+rVV10 by our DFT code, on a shifted 2×2×2 mesh, with the ions' part from the harmonic modes at Γ. One soft mode can dominate that part in a cell.", "known_error": "These weren't themselves checked against measurements. In 356 oxide cells both constants were a median 2% above those of a method in VASP, whose static constant erred by about 25% against measured oxides. That one was 1.6 to 1.8 times too high for five of nine films with much La or Zr, and only 0.4 to 0.6 of the four highest measured constants, those of Nb₂O₅, SrTa₂O₆, LaLuO₃ and a bismuth borate.", "electronic_dielectric_constant": 3.69, "static_dielectric_constant": 13.5, "mean_born_charges_e": {"Al": 2.86, "Ga": 2.85, "In": 3.33, "O": -1.99, "Sn": 3.97}}, "run_times": ["r²SCAN+rVV10 relaxation, perturbation theory with a field and Allen–Feldman sums in our DFT code (101 atoms): 499 s on 16 vCPUs (AMD EPYC)."]}